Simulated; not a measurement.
{"formula": "Li3Pr2(BO3)3", "space_group": "P2_1/c", "property": "electric field gradients and quadrupole couplings", "method": {"name": "r²SCAN", "program": "our DFT code", "known_error": "In our tests on 74 crystals, 83 quadrupole couplings of various elements lay typically 10% from the measured ones, and within 25% four times in five, though small ones can be far off."}, "notes": ["The gradients are for atoms at rest. Vzz is the tensor's principal value of largest size. A coupling is the size of eQVzz/h, for the isotope's tabulated quadrupole moment Q (Stone, IAEA, INDC(NDS)-0833, 2021). A site's number counts its element's sites in the structure's order.", "Any hyperfine field from the 4f moments of Pr is left out.", "The remaining notes are on the crystal's structure and ground state.", "Pr is calculated as trivalent, with its 4f electrons held in the core, so their moment and levels are left out. Its PAW file is pslibrary's, regenerated with an added f projector that was set by agreement with VASP.", "Pr's filled 4f level can really lie above the anions' bands, and narrow the gap greatly.", "The gap in r²SCAN is usually too narrow, unless a real 4f level lies inside it."], "caution": "Some of these results are doubtful; see the notes after them.", "structure": {"cell": {"a": 5.818, "b": 14.176, "c": 9.401, "beta": 113.14}, "sites": [["Li", "4e", 0.081, 0.2149, 0.2901], ["Li", "4e", 0.0769, 0.6661, 0.0044], ["Li", "4e", 0.446, 0.1107, 0.2919], ["Pr", "4e", 0.1535, 0.0025, 0.8403], ["Pr", "4e", 0.4418, 0.6643, 0.8083], ["B", "4e", 0.116, 0.164, 0.0288], ["B", "4e", 0.2362, 0.0141, 0.4864], ["B", "4e", 0.3861, 0.6771, 0.4833], ["O", "4e", -0.0074, 0.6697, 0.6301], ["O", "4e", 0.1737, 0.5658, 0.8956], ["O", "4e", 0.1666, 0.0752, 0.0936], ["O", "4e", 0.177, 0.2426, 0.1214], ["O", "4e", 0.1888, 0.1017, 0.4184], ["O", "4e", 0.2874, 0.6698, 0.324], ["O", "4e", 0.3471, 0.0061, 0.645], ["O", "4e", 0.4078, 0.7377, 0.0561], ["O", "4e", 0.4546, 0.595, 0.5689]], "relaxed_in": "r²SCAN", "starting_structure": "a measured one from the Crystallography Open Database"}, "values": {"sites": {"Li1": {"Vzz_1e21_V_per_m2": 0.121, "asymmetry": 0.47, "isotope": "7Li", "quadrupole_coupling_size_MHz": 0.117, "highest_NQR_line_MHz": 0.06}, "Li2": {"Vzz_1e21_V_per_m2": 0.171, "asymmetry": 0.59, "isotope": "7Li", "quadrupole_coupling_size_MHz": 0.166, "highest_NQR_line_MHz": 0.088}, "Li3": {"Vzz_1e21_V_per_m2": 0.092, "asymmetry": 0.31, "isotope": "7Li", "quadrupole_coupling_size_MHz": 0.089, "highest_NQR_line_MHz": 0.045}, "Pr1": {"Vzz_1e21_V_per_m2": null}, "Pr2": {"Vzz_1e21_V_per_m2": null}, "B1": {"Vzz_1e21_V_per_m2": 2.73, "asymmetry": 0.03, "Vzz_axis": "along a", "isotope": "11B", "quadrupole_coupling_size_MHz": 2.68, "highest_NQR_line_MHz": 1.34}, "B2": {"Vzz_1e21_V_per_m2": 2.73, "asymmetry": 0.05, "Vzz_axis": "along a", "isotope": "11B", "quadrupole_coupling_size_MHz": 2.68, "highest_NQR_line_MHz": 1.34}, "B3": {"Vzz_1e21_V_per_m2": 2.67, "asymmetry": 0.1, "Vzz_axis": "at 90° to its shortest bond (to O)", "isotope": "11B", "quadrupole_coupling_size_MHz": 2.62, "highest_NQR_line_MHz": 1.31}, "O1": {"Vzz_1e21_V_per_m2": -5.05, "asymmetry": 0.79, "isotope": "17O", "quadrupole_coupling_size_MHz": 3.13, "highest_NQR_line_MHz": 0.857}, "O2": {"Vzz_1e21_V_per_m2": -5.08, "asymmetry": 0.79, "isotope": "17O", "quadrupole_coupling_size_MHz": 3.15, "highest_NQR_line_MHz": 0.862}, "O3": {"Vzz_1e21_V_per_m2": -5.53, "asymmetry": 0.61, "isotope": "17O", "quadrupole_coupling_size_MHz": 3.42, "highest_NQR_line_MHz": 0.966}, "O4": {"Vzz_1e21_V_per_m2": -6.17, "asymmetry": 0.71, "isotope": "17O", "quadrupole_coupling_size_MHz": 3.82, "highest_NQR_line_MHz": 1.06}, "O5": {"Vzz_1e21_V_per_m2": -5.46, "asymmetry": 0.58, "isotope": "17O", "quadrupole_coupling_size_MHz": 3.38, "highest_NQR_line_MHz": 0.96}, "O6": {"Vzz_1e21_V_per_m2": -5.16, "asymmetry": 0.64, "isotope": "17O", "quadrupole_coupling_size_MHz": 3.2, "highest_NQR_line_MHz": 0.898}, "O7": {"Vzz_1e21_V_per_m2": -4.74, "asymmetry": 0.87, "isotope": "17O", "quadrupole_coupling_size_MHz": 2.94, "highest_NQR_line_MHz": 0.792}, "O8": {"Vzz_1e21_V_per_m2": -4.98, "asymmetry": 0.82, "isotope": "17O", "quadrupole_coupling_size_MHz": 3.08, "highest_NQR_line_MHz": 0.84}, "O9": {"Vzz_1e21_V_per_m2": -4.23, "asymmetry": 0.92, "isotope": "17O", "quadrupole_coupling_size_MHz": 2.62, "highest_NQR_line_MHz": 0.703}}}, "ground_state": {"method": "r²SCAN", "program": "our DFT code", "energy_above_hull_meV_per_atom": 1, "magnetic_order_without_4f_moments": "none"}, "notes_on_the_results": {"notes": ["In 10²¹ V/m², Vzz comes out as +4.38 (asymmetry 0.86) at Pr1 and −3.92 (asymmetry 0.91) at Pr2. That isn't given as a value, since the 4f electrons are frozen as a round shell, which leaves out their own gradient.", "By Löwdin's projections, B1's p orbital along the axis of Vzz holds 0.56 electrons, and the two across it 0.66 each on average; B2's p orbital along the axis of Vzz holds 0.56 electrons, and the two across it 0.66 each on average; B3's p orbital along the axis of Vzz holds 0.57 electrons, and the two across it 0.66 each on average. These counts move charge from anions to cations, so they compare only between sites with like neighbours, and to about 0.03 electron. In our tests an imbalance of under 0.2 electron followed the gradient poorly.", "Where the asymmetry is near 1, Vzz's sign and axis say little."]}, "run_times": {"this_property": ["Our DFT code, r²SCAN single point with electric field gradients (68 atoms, 64 k-points): 32 s on 16 vCPUs (AMD EPYC).", "Our DFT code, r²SCAN single point (68 atoms, 64 k-points): 56 s on 16 vCPUs (AMD EPYC).", "Together these used 23 vCPU-minutes."]}}